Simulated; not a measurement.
{"series": "O K edges: added H atoms in amorphous In–Ga–Zn oxides with In:Ga = 1:1", "what_changes": "Zn's share of the cations, and the rate of cooling where the members' names differ in it", "about": "These values are gathered from the members' own records, and the series may have further members that aren't given here. A pair of members is compared in the methods that have both. The methods disagree on it if two put it in opposite orders, each by more than any stated margin, and it's otherwise too close to tell if one is within that margin. Signs are counted likewise. A percentage is null where the mean size is within the margin. Agreement between methods doesn't show that they're right.", "quantities": [{"quantity": "the mean over a film of the change from the perfect film in the edge of a hydroxyl's O at charge +1, in eV", "methods_and_checks": ["Plane-wave PAW DFT in VASP 6.6.1, with the potentials In_d, Ga_d_GW, Zn, O and H, at 450 eV, in a periodic amorphous cell of about 72 metal atoms, made self-consistent at the one k-point (¼, ¼, ¼). Each run begins with a rough one in PBEsol, which in a charged cell gives a BRMIX warning, as it starts from neutral atoms. Every run is a single point at a structure that r²SCAN relaxed in our DFT code, in a cell that a learned potential had quenched. A defect's structure is a minimum from a search about one site. It needn't be the lowest there, nor its charge the stable one. The cell has one defect for about 100 O, and a uniform background cancels any charge. Its O are matched to the perfect film's by the least movement, which also names any vacant site, and a distance from the defect is from the nearest of that site and its H. The O K edge is the absorption of X-rays by one O's 1s electron, in the dipole approximation, as the mean of three polarisations. The cell is made self-consistent, without spin, with a whole 1s electron or half of one taken from that O and from the cell, in the meta-GGA r²SCAN or LAK. With that density held, the empty levels are found at four special k-points. A line's energy is its level, plus the cost in total energy of the whole hole in the same functional, plus one constant for each method, which puts crystalline ZnO's highest peak at 537.6 eV, the median of seven published spectra, which span 1.1 eV. Lines are Gaussians, 1 eV wide at half height, and there are no vibrations or excitations of a second electron. Everything is for 528 to 548 eV. The edge is where the cross-section first reaches 0.25 Mb, the mean energy is weighted by it, and a peak is a maximum that stands out by 3% of the highest. An initial-state shift is the depth of r²SCAN's 1s level with no hole, less the mean in the perfect cell. For that, the levels of the half of the atoms that lie furthest from the defect are aligned with the perfect cell's. The O is the hydroxyl's, or at a vacancy the one within 4 Å whose level the vacancy changes most, up or down. It's compared with the O at the same site of the perfect film. A film's spectrum would be the mean over all its O. The initial-state shifts aren't corrected for the charged defect's periodic images or background. In, Ga and Zn count as bonded to O within 2.65, 2.35 and 2.5 Å, and to H within 2.45, 2.2 and 2.25, and H to O within 1.3. At three sites in r²SCAN with a whole hole, a 3×3×3 mesh in place of the four k-points changed the cross-section by 1% on average, and moved the edge and peaks by at most 0.1 eV, though a faint peak can come or go. No larger cell was tried, and no second code has repeated a spectrum. Six measured peaks of crystalline β-Ga₂O₃, In₂O₃ and Mg(OH)₂ were compared with our nearest ones. On the scale that we had fixed beforehand, from the highest peaks of ZnO and MgO, r²SCAN's with a whole hole were 1.0 eV off on average, or 30% of the peaks' spacing, which misses our bar of 15%. That matched different peaks of MgO, so after seeing the spectra we set the scale here on ZnO alone. On it the miss is 0.5 eV (15%) with a whole hole in either functional, which is no fresh test. Half a hole does as well on the oxides, but gives no separate first peak in the hydroxide. The heights weren't checked, and we found no measured spectrum of a film like these or of a defect. Sites with no such form, which can be most of them, give no value. Two sites that lead to one form count once, and a quantity is over those that have it in all its methods. The methods share their atoms, so they can agree on a difference that is only the sample's scatter."], "members": [{"member": "In:Ga:Zn = 1:1:0, cooled at 10 K/ps", "note": "Over 32 values, with a standard error of about 0.08. In 3, the form lies over another that a wider search found at its site. In 9, the form leaves a lasting rearrangement of the film.", "r²SCAN, whole hole": 1.85, "r²SCAN, half a hole": 1.95, "LAK, whole hole": 1.95}, {"member": "In:Ga:Zn = 2:2:1, cooled at 10 K/ps", "note": "Over 33 values, with a standard error of about 0.08. In 10, the form leaves a lasting rearrangement of the film. In 3, the form lies over another that a wider search found at its site.", "r²SCAN, whole hole": 1.82, "r²SCAN, half a hole": 1.97, "LAK, whole hole": 1.91}, {"member": "In:Ga:Zn = 1:1:1, cooled at 10 K/ps", "note": "Over 66 values, with a standard error of about 0.05. In 13, the form lies over another that a wider search found at its site. In 21, the form leaves a lasting rearrangement of the film. In 1, the form relaxes to another structure in HSE06.", "r²SCAN, whole hole": 1.86, "r²SCAN, half a hole": 2.02, "LAK, whole hole": 1.94}, {"member": "In:Ga:Zn = 1:1:2, cooled at 30 K/ps", "note": "Over 34 values, with a standard error of about 0.05. In 3, the form lies over another that a wider search found at its site. In 7, the form leaves a lasting rearrangement of the film.", "r²SCAN, whole hole": 1.88, "r²SCAN, half a hole": 2.11, "LAK, whole hole": 1.94}, {"member": "In:Ga:Zn = 1:1:4, cooled at 10 K/ps", "note": "Over 23 values, with a standard error of about 0.05. In 12, the form leaves a lasting rearrangement of the film. In 1, the form lies over another that a wider search found at its site.", "r²SCAN, whole hole": 1.75, "r²SCAN, half a hole": 1.92, "LAK, whole hole": 1.85}], "agreement": {"margin": 0.11, "all methods": {"on_each_member's_sign": {"agree": 5, "disagree": 0}, "on_each_pair's_order": {"agree": 0, "disagree": 0, "too_close_to_tell": 10}}, "r²SCAN, half a hole against r²SCAN, whole hole": {"on_each_member's_sign": {"agree": 5, "disagree": 0}, "on_each_pair's_order": {"agree": 1, "disagree": 0, "too_close_to_tell": 9}, "mean_difference": 0.162, "mean_absolute_difference_as_percent_of_the_mean_size": 8.8, "mean_absolute_difference_in_changes_between_members_as_percent_of_their_mean_size": null}, "LAK, whole hole against r²SCAN, whole hole": {"on_each_member's_sign": {"agree": 5, "disagree": 0}, "on_each_pair's_order": {"agree": 0, "disagree": 0, "too_close_to_tell": 10}, "mean_difference": 0.086, "mean_absolute_difference_as_percent_of_the_mean_size": 4.7, "mean_absolute_difference_in_changes_between_members_as_percent_of_their_mean_size": null}}}, {"quantity": "the mean over a film of the change from the perfect film in the mean energy of a hydroxyl's O at charge +1, in eV", "methods_and_checks": ["Plane-wave PAW DFT in VASP 6.6.1, with the potentials In_d, Ga_d_GW, Zn, O and H, at 450 eV, in a periodic amorphous cell of about 72 metal atoms, made self-consistent at the one k-point (¼, ¼, ¼). Each run begins with a rough one in PBEsol, which in a charged cell gives a BRMIX warning, as it starts from neutral atoms. Every run is a single point at a structure that r²SCAN relaxed in our DFT code, in a cell that a learned potential had quenched. A defect's structure is a minimum from a search about one site. It needn't be the lowest there, nor its charge the stable one. The cell has one defect for about 100 O, and a uniform background cancels any charge. Its O are matched to the perfect film's by the least movement, which also names any vacant site, and a distance from the defect is from the nearest of that site and its H. The O K edge is the absorption of X-rays by one O's 1s electron, in the dipole approximation, as the mean of three polarisations. The cell is made self-consistent, without spin, with a whole 1s electron or half of one taken from that O and from the cell, in the meta-GGA r²SCAN or LAK. With that density held, the empty levels are found at four special k-points. A line's energy is its level, plus the cost in total energy of the whole hole in the same functional, plus one constant for each method, which puts crystalline ZnO's highest peak at 537.6 eV, the median of seven published spectra, which span 1.1 eV. Lines are Gaussians, 1 eV wide at half height, and there are no vibrations or excitations of a second electron. Everything is for 528 to 548 eV. The edge is where the cross-section first reaches 0.25 Mb, the mean energy is weighted by it, and a peak is a maximum that stands out by 3% of the highest. An initial-state shift is the depth of r²SCAN's 1s level with no hole, less the mean in the perfect cell. For that, the levels of the half of the atoms that lie furthest from the defect are aligned with the perfect cell's. The O is the hydroxyl's, or at a vacancy the one within 4 Å whose level the vacancy changes most, up or down. It's compared with the O at the same site of the perfect film. A film's spectrum would be the mean over all its O. The initial-state shifts aren't corrected for the charged defect's periodic images or background. In, Ga and Zn count as bonded to O within 2.65, 2.35 and 2.5 Å, and to H within 2.45, 2.2 and 2.25, and H to O within 1.3. At three sites in r²SCAN with a whole hole, a 3×3×3 mesh in place of the four k-points changed the cross-section by 1% on average, and moved the edge and peaks by at most 0.1 eV, though a faint peak can come or go. No larger cell was tried, and no second code has repeated a spectrum. Six measured peaks of crystalline β-Ga₂O₃, In₂O₃ and Mg(OH)₂ were compared with our nearest ones. On the scale that we had fixed beforehand, from the highest peaks of ZnO and MgO, r²SCAN's with a whole hole were 1.0 eV off on average, or 30% of the peaks' spacing, which misses our bar of 15%. That matched different peaks of MgO, so after seeing the spectra we set the scale here on ZnO alone. On it the miss is 0.5 eV (15%) with a whole hole in either functional, which is no fresh test. Half a hole does as well on the oxides, but gives no separate first peak in the hydroxide. The heights weren't checked, and we found no measured spectrum of a film like these or of a defect. Sites with no such form, which can be most of them, give no value. Two sites that lead to one form count once, and a quantity is over those that have it in all its methods. The methods share their atoms, so they can agree on a difference that is only the sample's scatter."], "members": [{"member": "In:Ga:Zn = 1:1:0, cooled at 10 K/ps", "note": "Over 32 values, with a standard error of about 0.04. In 3, the form lies over another that a wider search found at its site. In 9, the form leaves a lasting rearrangement of the film.", "r²SCAN, whole hole": 1.02, "r²SCAN, half a hole": 1.47, "LAK, whole hole": 1.04}, {"member": "In:Ga:Zn = 2:2:1, cooled at 10 K/ps", "note": "Over 33 values, with a standard error of about 0.03. In 10, the form leaves a lasting rearrangement of the film. In 3, the form lies over another that a wider search found at its site.", "r²SCAN, whole hole": 0.93, "r²SCAN, half a hole": 1.36, "LAK, whole hole": 0.95}, {"member": "In:Ga:Zn = 1:1:1, cooled at 10 K/ps", "note": "Over 66 values, with a standard error of about 0.02. In 13, the form lies over another that a wider search found at its site. In 21, the form leaves a lasting rearrangement of the film. In 1, the form relaxes to another structure in HSE06.", "r²SCAN, whole hole": 0.87, "r²SCAN, half a hole": 1.33, "LAK, whole hole": 0.9}, {"member": "In:Ga:Zn = 1:1:2, cooled at 30 K/ps", "note": "Over 34 values, with a standard error of about 0.04. In 3, the form lies over another that a wider search found at its site. In 7, the form leaves a lasting rearrangement of the film.", "r²SCAN, whole hole": 0.88, "r²SCAN, half a hole": 1.37, "LAK, whole hole": 0.91}, {"member": "In:Ga:Zn = 1:1:4, cooled at 10 K/ps", "note": "Over 23 values, with a standard error of about 0.05. In 12, the form leaves a lasting rearrangement of the film. In 1, the form lies over another that a wider search found at its site.", "r²SCAN, whole hole": 0.91, "r²SCAN, half a hole": 1.34, "LAK, whole hole": 0.95}], "agreement": {"margin": 0.07, "all methods": {"on_each_member's_sign": {"agree": 5, "disagree": 0}, "on_each_pair's_order": {"agree": 4, "disagree": 0, "too_close_to_tell": 6}}, "r²SCAN, half a hole against r²SCAN, whole hole": {"on_each_member's_sign": {"agree": 5, "disagree": 0}, "on_each_pair's_order": {"agree": 4, "disagree": 0, "too_close_to_tell": 6}, "mean_difference": 0.452, "mean_absolute_difference_as_percent_of_the_mean_size": 49.0, "mean_absolute_difference_in_changes_between_members_as_percent_of_their_mean_size": 42.9}, "LAK, whole hole against r²SCAN, whole hole": {"on_each_member's_sign": {"agree": 5, "disagree": 0}, "on_each_pair's_order": {"agree": 4, "disagree": 0, "too_close_to_tell": 6}, "mean_difference": 0.028, "mean_absolute_difference_as_percent_of_the_mean_size": 3.0, "mean_absolute_difference_in_changes_between_members_as_percent_of_their_mean_size": 14.3}}}, {"quantity": "the mean over a film of the edge of a hydroxyl's O at charge +1, in eV", "methods_and_checks": ["Plane-wave PAW DFT in VASP 6.6.1, with the potentials In_d, Ga_d_GW, Zn, O and H, at 450 eV, in a periodic amorphous cell of about 72 metal atoms, made self-consistent at the one k-point (¼, ¼, ¼). Each run begins with a rough one in PBEsol, which in a charged cell gives a BRMIX warning, as it starts from neutral atoms. Every run is a single point at a structure that r²SCAN relaxed in our DFT code, in a cell that a learned potential had quenched. A defect's structure is a minimum from a search about one site. It needn't be the lowest there, nor its charge the stable one. The cell has one defect for about 100 O, and a uniform background cancels any charge. Its O are matched to the perfect film's by the least movement, which also names any vacant site, and a distance from the defect is from the nearest of that site and its H. The O K edge is the absorption of X-rays by one O's 1s electron, in the dipole approximation, as the mean of three polarisations. The cell is made self-consistent, without spin, with a whole 1s electron or half of one taken from that O and from the cell, in the meta-GGA r²SCAN or LAK. With that density held, the empty levels are found at four special k-points. A line's energy is its level, plus the cost in total energy of the whole hole in the same functional, plus one constant for each method, which puts crystalline ZnO's highest peak at 537.6 eV, the median of seven published spectra, which span 1.1 eV. Lines are Gaussians, 1 eV wide at half height, and there are no vibrations or excitations of a second electron. Everything is for 528 to 548 eV. The edge is where the cross-section first reaches 0.25 Mb, the mean energy is weighted by it, and a peak is a maximum that stands out by 3% of the highest. An initial-state shift is the depth of r²SCAN's 1s level with no hole, less the mean in the perfect cell. For that, the levels of the half of the atoms that lie furthest from the defect are aligned with the perfect cell's. The O is the hydroxyl's, or at a vacancy the one within 4 Å whose level the vacancy changes most, up or down. It's compared with the O at the same site of the perfect film. A film's spectrum would be the mean over all its O. The initial-state shifts aren't corrected for the charged defect's periodic images or background. In, Ga and Zn count as bonded to O within 2.65, 2.35 and 2.5 Å, and to H within 2.45, 2.2 and 2.25, and H to O within 1.3. At three sites in r²SCAN with a whole hole, a 3×3×3 mesh in place of the four k-points changed the cross-section by 1% on average, and moved the edge and peaks by at most 0.1 eV, though a faint peak can come or go. No larger cell was tried, and no second code has repeated a spectrum. Six measured peaks of crystalline β-Ga₂O₃, In₂O₃ and Mg(OH)₂ were compared with our nearest ones. On the scale that we had fixed beforehand, from the highest peaks of ZnO and MgO, r²SCAN's with a whole hole were 1.0 eV off on average, or 30% of the peaks' spacing, which misses our bar of 15%. That matched different peaks of MgO, so after seeing the spectra we set the scale here on ZnO alone. On it the miss is 0.5 eV (15%) with a whole hole in either functional, which is no fresh test. Half a hole does as well on the oxides, but gives no separate first peak in the hydroxide. The heights weren't checked, and we found no measured spectrum of a film like these or of a defect. Sites with no such form, which can be most of them, give no value. Two sites that lead to one form count once, and a quantity is over those that have it in all its methods. The methods share their atoms, so they can agree on a difference that is only the sample's scatter."], "members": [{"member": "In:Ga:Zn = 1:1:0, cooled at 10 K/ps", "note": "Over 32 values, with a standard error of about 0.08. In 3, the form lies over another that a wider search found at its site. In 9, the form leaves a lasting rearrangement of the film.", "r²SCAN, whole hole": 533.4, "r²SCAN, half a hole": 533.46, "LAK, whole hole": 533.45}, {"member": "In:Ga:Zn = 2:2:1, cooled at 10 K/ps", "note": "Over 33 values, with a standard error of about 0.09. In 10, the form leaves a lasting rearrangement of the film. In 3, the form lies over another that a wider search found at its site.", "r²SCAN, whole hole": 533.54, "r²SCAN, half a hole": 533.63, "LAK, whole hole": 533.59}, {"member": "In:Ga:Zn = 1:1:1, cooled at 10 K/ps", "note": "Over 66 values, with a standard error of about 0.05. In 13, the form lies over another that a wider search found at its site. In 21, the form leaves a lasting rearrangement of the film. In 1, the form relaxes to another structure in HSE06.", "r²SCAN, whole hole": 533.57, "r²SCAN, half a hole": 533.67, "LAK, whole hole": 533.59}, {"member": "In:Ga:Zn = 1:1:2, cooled at 30 K/ps", "note": "Over 34 values, with a standard error of about 0.08. In 3, the form lies over another that a wider search found at its site. In 7, the form leaves a lasting rearrangement of the film.", "r²SCAN, whole hole": 533.48, "r²SCAN, half a hole": 533.63, "LAK, whole hole": 533.45}, {"member": "In:Ga:Zn = 1:1:4, cooled at 10 K/ps", "note": "Over 23 values, with a standard error of about 0.09. In 12, the form leaves a lasting rearrangement of the film. In 1, the form lies over another that a wider search found at its site.", "r²SCAN, whole hole": 533.6, "r²SCAN, half a hole": 533.64, "LAK, whole hole": 533.64}], "agreement": {"margin": 0.13, "all methods": {"on_each_member's_sign": {"agree": 5, "disagree": 0}, "on_each_pair's_order": {"agree": 3, "disagree": 0, "too_close_to_tell": 7}}, "r²SCAN, half a hole against r²SCAN, whole hole": {"on_each_member's_sign": {"agree": 5, "disagree": 0}, "on_each_pair's_order": {"agree": 3, "disagree": 0, "too_close_to_tell": 7}, "mean_difference": 0.088, "mean_absolute_difference_as_percent_of_the_mean_size": 0.0, "mean_absolute_difference_in_changes_between_members_as_percent_of_their_mean_size": null}, "LAK, whole hole against r²SCAN, whole hole": {"on_each_member's_sign": {"agree": 5, "disagree": 0}, "on_each_pair's_order": {"agree": 3, "disagree": 0, "too_close_to_tell": 7}, "mean_difference": 0.026, "mean_absolute_difference_as_percent_of_the_mean_size": 0.0, "mean_absolute_difference_in_changes_between_members_as_percent_of_their_mean_size": null}}}, {"quantity": "the mean over a film of the mean energy of a hydroxyl's O at charge +1, in eV", "methods_and_checks": ["Plane-wave PAW DFT in VASP 6.6.1, with the potentials In_d, Ga_d_GW, Zn, O and H, at 450 eV, in a periodic amorphous cell of about 72 metal atoms, made self-consistent at the one k-point (¼, ¼, ¼). Each run begins with a rough one in PBEsol, which in a charged cell gives a BRMIX warning, as it starts from neutral atoms. Every run is a single point at a structure that r²SCAN relaxed in our DFT code, in a cell that a learned potential had quenched. A defect's structure is a minimum from a search about one site. It needn't be the lowest there, nor its charge the stable one. The cell has one defect for about 100 O, and a uniform background cancels any charge. Its O are matched to the perfect film's by the least movement, which also names any vacant site, and a distance from the defect is from the nearest of that site and its H. The O K edge is the absorption of X-rays by one O's 1s electron, in the dipole approximation, as the mean of three polarisations. The cell is made self-consistent, without spin, with a whole 1s electron or half of one taken from that O and from the cell, in the meta-GGA r²SCAN or LAK. With that density held, the empty levels are found at four special k-points. A line's energy is its level, plus the cost in total energy of the whole hole in the same functional, plus one constant for each method, which puts crystalline ZnO's highest peak at 537.6 eV, the median of seven published spectra, which span 1.1 eV. Lines are Gaussians, 1 eV wide at half height, and there are no vibrations or excitations of a second electron. Everything is for 528 to 548 eV. The edge is where the cross-section first reaches 0.25 Mb, the mean energy is weighted by it, and a peak is a maximum that stands out by 3% of the highest. An initial-state shift is the depth of r²SCAN's 1s level with no hole, less the mean in the perfect cell. For that, the levels of the half of the atoms that lie furthest from the defect are aligned with the perfect cell's. The O is the hydroxyl's, or at a vacancy the one within 4 Å whose level the vacancy changes most, up or down. It's compared with the O at the same site of the perfect film. A film's spectrum would be the mean over all its O. The initial-state shifts aren't corrected for the charged defect's periodic images or background. In, Ga and Zn count as bonded to O within 2.65, 2.35 and 2.5 Å, and to H within 2.45, 2.2 and 2.25, and H to O within 1.3. At three sites in r²SCAN with a whole hole, a 3×3×3 mesh in place of the four k-points changed the cross-section by 1% on average, and moved the edge and peaks by at most 0.1 eV, though a faint peak can come or go. No larger cell was tried, and no second code has repeated a spectrum. Six measured peaks of crystalline β-Ga₂O₃, In₂O₃ and Mg(OH)₂ were compared with our nearest ones. On the scale that we had fixed beforehand, from the highest peaks of ZnO and MgO, r²SCAN's with a whole hole were 1.0 eV off on average, or 30% of the peaks' spacing, which misses our bar of 15%. That matched different peaks of MgO, so after seeing the spectra we set the scale here on ZnO alone. On it the miss is 0.5 eV (15%) with a whole hole in either functional, which is no fresh test. Half a hole does as well on the oxides, but gives no separate first peak in the hydroxide. The heights weren't checked, and we found no measured spectrum of a film like these or of a defect. Sites with no such form, which can be most of them, give no value. Two sites that lead to one form count once, and a quantity is over those that have it in all its methods. The methods share their atoms, so they can agree on a difference that is only the sample's scatter."], "members": [{"member": "In:Ga:Zn = 1:1:0, cooled at 10 K/ps", "note": "Over 32 values, with a standard error of about 0.06. In 3, the form lies over another that a wider search found at its site. In 9, the form leaves a lasting rearrangement of the film.", "r²SCAN, whole hole": 539.52, "r²SCAN, half a hole": 540.21, "LAK, whole hole": 539.52}, {"member": "In:Ga:Zn = 2:2:1, cooled at 10 K/ps", "note": "Over 33 values, with a standard error of about 0.05. In 10, the form leaves a lasting rearrangement of the film. In 3, the form lies over another that a wider search found at its site.", "r²SCAN, whole hole": 539.44, "r²SCAN, half a hole": 540.13, "LAK, whole hole": 539.44}, {"member": "In:Ga:Zn = 1:1:1, cooled at 10 K/ps", "note": "Over 66 values, with a standard error of about 0.03. In 13, the form lies over another that a wider search found at its site. In 21, the form leaves a lasting rearrangement of the film. In 1, the form relaxes to another structure in HSE06.", "r²SCAN, whole hole": 539.43, "r²SCAN, half a hole": 540.14, "LAK, whole hole": 539.41}, {"member": "In:Ga:Zn = 1:1:2, cooled at 30 K/ps", "note": "Over 34 values, with a standard error of about 0.04. In 3, the form lies over another that a wider search found at its site. In 7, the form leaves a lasting rearrangement of the film.", "r²SCAN, whole hole": 539.37, "r²SCAN, half a hole": 540.07, "LAK, whole hole": 539.34}, {"member": "In:Ga:Zn = 1:1:4, cooled at 10 K/ps", "note": "Over 23 values, with a standard error of about 0.05. In 12, the form leaves a lasting rearrangement of the film. In 1, the form lies over another that a wider search found at its site.", "r²SCAN, whole hole": 539.5, "r²SCAN, half a hole": 540.19, "LAK, whole hole": 539.49}], "agreement": {"margin": 0.08, "all methods": {"on_each_member's_sign": {"agree": 5, "disagree": 0}, "on_each_pair's_order": {"agree": 2, "disagree": 0, "too_close_to_tell": 8}}, "r²SCAN, half a hole against r²SCAN, whole hole": {"on_each_member's_sign": {"agree": 5, "disagree": 0}, "on_each_pair's_order": {"agree": 2, "disagree": 0, "too_close_to_tell": 8}, "mean_difference": 0.696, "mean_absolute_difference_as_percent_of_the_mean_size": 0.1, "mean_absolute_difference_in_changes_between_members_as_percent_of_their_mean_size": null}, "LAK, whole hole against r²SCAN, whole hole": {"on_each_member's_sign": {"agree": 5, "disagree": 0}, "on_each_pair's_order": {"agree": 3, "disagree": 0, "too_close_to_tell": 7}, "mean_difference": -0.012, "mean_absolute_difference_as_percent_of_the_mean_size": 0.0, "mean_absolute_difference_in_changes_between_members_as_percent_of_their_mean_size": null}}}]}